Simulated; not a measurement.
{"formula": "Ga2S3", "space_group": "P2_1/c", "property": "orbital make-up of the electronic states", "method": {"name": "r²SCAN, with Löwdin's projections of the states", "program": "our DFT code", "known_error": "In our tests on 61 crystals, our DFT code and VASP agreed within 0.05 eV on a centre and 1 point on a share nine times in ten, but another choice of orbitals often changes a share by 10 to 60% of itself, and typically moves a centre by 0.1 eV, or by 0.3 for an early metal's d and 0.7 for a metal's p."}, "notes": ["Our DFT code projects the states on free atoms' orbitals, made orthogonal by Löwdin's method, and our own script averages over energy, so counts and shares are approximate.", "A shell's centre is the mean energy of the middle 80% of its filled states, over all its element's atoms, and its marks are the means around their 10% and 90% points. Its count includes its share of the bonds, so a formally empty shell has one too.", "Energies are from the valence-band top, and states are counted down to −17 eV. A shell may have gaps between its marks, so its centre is a mean and needn't be a level. Weight in a distant band can pull a mark far out, and the centre too.", "The shares of the highest filled and the lowest empty state are means over any states that are degenerate with them. Those within 0.3 eV can differ, since a flatter band nearby can outweigh that state.", "The rest of the states lies in shells that aren't named, such as most elements' outer s, or in no orbital, as between the atoms.", "The remaining notes are on the crystal's structure and ground state.", "The gap in r²SCAN is typically 20 to 30% too narrow, by our tests."], "caution": "The crystal's structure or ground state is in some doubt; see the notes after the results.", "structure": {"cell": {"a": 6.409, "b": 7.224, "c": 11.891, "beta": 121.37}, "sites": [["Ga", "4e", 0.0171, 0.1963, 0.4475], ["Ga", "4e", 0.2999, 0.5692, 0.8607], ["S", "4e", 0.0671, 0.1053, 0.6462], ["S", "4e", 0.2559, 0.5845, 0.6636], ["S", "4e", 0.3918, 0.2274, 0.4616]], "relaxed_in": "r²SCAN", "starting_structure": "a calculated one from the Alexandria database"}, "values": {"filled_shells": {"Ga 4s": {"electrons_per_atom": 1.0, "centre_eV": -7.23, "lower_mark_eV": -13.6, "upper_mark_eV": -4.0}, "Ga 4p": {"electrons_per_atom": 1.6, "centre_eV": null, "lower_mark_eV": null, "upper_mark_eV": -1.8}, "S 3p": {"electrons_per_atom": 4.6, "centre_eV": -2.41, "lower_mark_eV": -5.6, "upper_mark_eV": -0.6}}, "shares_within_0.3_eV_of_the_valence_band_top_percent": {"S 3p": 96, "Ga 4p": 2, "the rest": 2}, "shares_within_0.3_eV_of_the_conduction_band_bottom_percent": {"Ga 4s": 40, "S 3p": 33, "Ga 4p": 16, "the rest": 11}, "shares_of_the_highest_filled_state_percent": {"S 3p": 97, "Ga 4p": 1, "the rest": 2}, "shares_of_the_lowest_empty_state_percent": {"Ga 4s": 46, "S 3p": 37, "Ga 4p": 9, "the rest": 9}}, "ground_state": {"method": "r²SCAN", "program": "our DFT code", "energy_above_hull_meV_per_atom": 58, "magnetic_order": "none"}, "notes_on_the_results": {"notes": ["Part of Ga 4p lies far down, among the s bands, which pull its lower mark down to −13.1 eV, and can pull its centre too, which comes out at −6.04 eV, so neither is given as a value.", "The remaining notes are on the crystal's structure and ground state.", "The crystal lies 58 meV per atom above another structure of this formula, a measured one (COD 8101056) in space group Cc."]}, "run_times": {"this_property": ["Our DFT code, r²SCAN single point with density of states (20 atoms, 48 k-points, 432-point k-mesh for the density of states): 46 s on 16 vCPUs (AMD EPYC)."]}}